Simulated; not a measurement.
{"formula": "Na2Zn3(SeO3)4", "space_group": "C2/c", "property": "the band gap in LAK, TASK, mTASK or HLE17, semilocal stand-ins for a hybrid", "method": {"name": "a meta-GGA made for gaps, starting from the crystal as relaxed in r²SCAN", "program": "VASP 6.6.1", "settings": {"functional": "mTASK"}, "run_in": "mTASK", "in_general": "Each meta-GGA is self-consistent on the ground state's structure and magnetic order, without spin–orbit coupling. Against measured gaps, our mean signed errors for s–p semiconductors and for insulators over 4.5 eV were: TASK +0.1 and −0.5 eV, mTASK +0.4 and +0.5, LAK −0.2 and −2.4, HLE17 −0.3 and −1.7, and r²SCAN −0.6 and −2.5. All were low for oxides with empty d shells, and TASK averaged −0.7 in oxides and fluorides. VASP gives the levels, and our own scripts find the band edges. Any check in GPAW calls Libxc through a wrapper of our own for LAK and HLE17, and makes some of its PAW files afresh."}, "values": {"band_gap_in_mTASK_in_eV": 5.03, "excess_of_the_least_direct_gap_over_the_band_gap_in_mTASK_in_eV": 0.19}, "structure": {"cell": {"a": 12.209, "b": 6.704, "c": 14.573, "beta": 90.2}, "sites": [["Na", "8f", 0.1266, 0.1345, 0.465], ["Zn", "4e", 0, 0.2315, 0.25], ["Zn", "8f", 0.0075, 0.3122, 0.868], ["Se", "8f", 0.1403, 0.33, 0.0682], ["Se", "8f", 0.1813, 0.1014, 0.7313], ["O", "8f", 0.0301, 0.4009, 0.14], ["O", "8f", 0.0679, 0.2107, 0.9845], ["O", "8f", 0.0982, 0.0879, 0.6368], ["O", "8f", 0.1274, 0.3088, 0.7808], ["O", "8f", 0.1283, 0.0892, 0.2964], ["O", "8f", 0.1752, 0.4515, 0.524]], "relaxed_in": "r²SCAN", "starting_structure": "a measured one from the Crystallography Open Database"}, "notes_on_the_results": {"notes": ["Band gap in mTASK, by VASP, on the structure that r²SCAN gave: 5.03 eV, indirect, from the zone-boundary point k = (1, 0, 0) to Γ. The least direct gap is 5.22 eV, at the zone-boundary point k = (1, 0, 0). Here k is in the reciprocal axes of the conventional cell.", "Band gap in r²SCAN itself, by our DFT code in the ground state: 4.09 eV, indirect, from the zone-boundary point k = (1, 0, 0) to a point near k = (0, 0.22, 0)."]}, "run_times": {"this_calculation": ["VASP, mTASK ground state and band-edge search (42 atoms, 16 k-points): 28 min on 16 vCPUs (AMD EPYC)."]}}